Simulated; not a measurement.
{"material": "amorphous SiO₂/largely crystalline HfO₂ with an oxide layer of 75% La and 25% B", "family": "dipole layers between amorphous silica and largely crystalline hafnia", "design": {"dopant": "B", "codopant": "La", "share": 75}, "added_cations_1e14_per_cm2": {"B": 1.81, "La": 5.44}, "method": "Learned potentials made this structure. NEP89 quenched the two films, and PET-MAD relaxed them, and then, with every mass set to 25 u, melted the middle of the stack at 5000 K, held it at 3200 K for 4.5 ps, cooled it to 1400 K in 9 ps and then to 100 K, and relaxed it. r²SCAN at 500 eV (PAW, Γ point, dipole correction) then relaxed it for up to 12 steps, towards 0.12 eV/Å. Atoms tagged 0 stayed where the potentials put them, and those tagged 2 moved as one body. The undoped stacks' and crystalline oxides' values were calculated beforehand in the DFT code, with the same PAW files. A threshold shift is the vacuum step of a blank, which is the same stack with a layer of HfO₂, less this stack's.", "check_against_measurements": "This method missed its check: for six elements, differences between mean shifts were 0.32 V off, where 0.25 was allowed and predicting no change gives 0.44. That supports a large change's direction, and not its size. The other quantities are unchecked.", "limits": "There is no silicon channel, gate metal or fixed charge, and the layer was put at the interface by hand. The potentials have no explicit long-range electrostatics. PET-MAD's energies favour large dipoles more than r²SCAN's do, so it probably exaggerates differences between layers. The slab's free faces can set its gap. The melt's height is fixed by an assumed volume for each oxide, which the added thickness mostly repeats.", "note": "This is one small glass. Its step scatters from glass to glass by 0.6 to 1.2 V, depending on the layer, so only the mean of many is a prediction. A state's shares are as the DFT code divides it among the atoms, and another division would give other shares.", "zero_of_the_shifts": "The blank only adds HfO₂ to HfO₂, which should shift nothing, yet its vacuum step lies 0.26 ± 0.05 V from that of the stack with no layer, for an unknown cause. So the zero of these shifts is unsure by about that much, and those from the blank were mostly more negative than the measured ones.", "threshold_shift_of_all_cells_V": {"mean": -0.609, "standard_error": 0.068, "cells": 127, "mean_from_the_stack_with_no_layer": -0.345}, "r2SCAN": {"vacuum_step_hafnia_less_silica_eV": -1.388, "slab_gap_eV": 4.132, "highest_filled_state_shares": {"O": 0.95, "Si": 0.0, "Hf": 0.05, "B": 0.0, "La": 0.0}, "lowest_empty_state_shares": {"O": 0.41, "Si": 0.0, "Hf": 0.53, "B": 0.0, "La": 0.06}, "threshold_shift_V": -0.235, "largest_force_left_eV_per_angstrom": 0.109, "dopants": {"B": {"effective_coordination_number": 2.92, "oxygen_bond_angstrom": 1.375, "share_of_its_oxygens_on_Si": 0.2, "share_of_its_oxygens_on_Hf": 0.6}, "La": {"effective_coordination_number": 4.74, "oxygen_bond_angstrom": 2.404, "share_of_its_oxygens_on_Si": 0.4, "share_of_its_oxygens_on_Hf": 0.68}}, "Si_O_Si_bridges": 43, "oxygens_on_one_Si": 10, "O_O_bonds": 0}, "structure_from_the_learned_potentials": {"cell_angstrom": [10.5, 10.5, 29.0], "elements": "O Si O Si O O O Si Si Si Si O O O O O O O Si O O O O O O O O Si Si O O O Si Si Si Si O O O O O Si O Si Si O O Si O O O Si Si Si O O Si O O O O O O O O O O Si Si O O Si O O O O Hf O Hf O Hf O O O O O O O Hf O O O O Hf O Hf Hf Hf Hf Hf O O O O O O O O Hf Hf O O O O O O O O Hf Hf O O Hf O Hf O O Hf O Hf O Hf O O Hf O Hf O Hf Hf O Hf O O O O O O O O O O B O B La O La La O La La O La", "tags": "11100011011101111000110011011101001011001111000111100000000100000100000112211211111112122112122122112222121111211122211212222222211211212212112211111111111111111111", "positions_angstrom": [[8.987, 7.763, 13.348], [3.872, 1.163, 14.621], [6.543, 2.546, 9.78], [8.991, 2.382, 6.336], [5.299, 9.043, 7.235], [9.316, 6.219, 5.25], [3.032, 1.316, 13.218], [9.26, 1.951, 11.387], [4.609, 7.704, 7.818], [0.39, 4.589, 10.447], [6.416, 2.838, 11.35], [5.289, 1.94, 12.118], [9.418, 9.768, 7.598], [8.67, 1.121, 10.075], [6.955, 5.672, 9.717], [4.194, 8.964, 12.044], [4.343, 5.118, 9.542], [3.86, 3.095, 8.124], [1.38, 1.75, 6.695], [6.755, 5.609, 5.243], [3.316, 3.745, 12.29], [4.665, 7.926, 9.408], [10.026, 8.776, 5.249], [5.055, 3.831, 5.984], [5.989, 4.347, 11.621], [9.921, 1.134, 12.583], [8.08, 2.36, 7.69], [4.01, 7.874, 10.896], [0.056, 8.169, 13.638], [0.729, 8.789, 12.31], [10.437, 7.407, 7.448], [10.177, 3.131, 10.789], [5.292, 5.45, 5.916], [2.692, 6.386, 6.267], [2.603, 0.807, 9.399], [8.342, 5.941, 8.876], [4.885, 6.605, 11.516], [9.686, 5.414, 9.638], [0.071, 2.704, 6.609], [8.96, 0.892, 5.632], [1.77, 4.311, 9.568], [3.642, 2.24, 11.992], [0.76, 5.308, 11.824], [1.201, 8.776, 10.746], [9.948, 10.167, 6.1], [8.339, 5.241, 7.435], [8.464, 3.611, 5.417], [7.538, 1.532, 8.967], [3.111, 1.811, 10.549], [7.817, 2.511, 12.135], [2.701, 0.8, 15.672], [4.161, 2.634, 6.602], [5.199, 0.071, 7.75], [8.218, 5.172, 5.816], [0.951, 0.298, 6.097], [2.693, 2.35, 5.93], [10.4, 7.28, 5.817], [2.547, 5.174, 7.36], [3.906, 0.121, 8.729], [10.396, 8.492, 9.838], [8.208, 7.57, 8.717], [5.4, 6.366, 7.283], [3.919, 6.022, 5.233], [6.625, 0.3, 8.458], [1.715, 1.569, 8.259], [1.737, 10.202, 10.201], [4.995, 1.237, 6.624], [9.597, 8.398, 8.448], [3.162, 4.442, 8.688], [3.12, 7.67, 7.161], [1.366, 6.71, 5.416], [5.572, 5.479, 10.54], [5.639, 9.702, 20.158], [1.823, 9.767, 23.763], [1.824, 6.269, 23.767], [4.598, 4.17, 17.553], [8.236, 0.234, 17.689], [1.822, 2.766, 23.763], [1.013, 7.744, 16.338], [0.285, 6.377, 20.05], [4.989, 0.991, 19.573], [4.493, 0.741, 17.637], [8.758, 7.129, 15.612], [5.3, 6.286, 20.074], [4.402, 2.595, 15.271], [4.228, 4.519, 21.754], [7.757, 9.206, 16.309], [9.478, 4.525, 21.752], [2.974, 8.018, 23.339], [1.666, 3.592, 17.356], [6.901, 1.328, 18.572], [9.482, 8.017, 21.754], [2.935, 10.079, 19.648], [2.97, 1.017, 23.336], [6.749, 1.02, 21.95], [4.34, 4.456, 19.588], [0.388, 9.767, 22.234], [5.639, 6.269, 22.238], [3.084, 7.865, 19.747], [9.537, 7.953, 19.583], [9.475, 1.024, 21.751], [1.503, 4.519, 21.949], [9.514, 9.771, 23.702], [9.512, 2.771, 23.703], [4.355, 8.272, 18.351], [9.516, 6.269, 23.709], [0.232, 9.67, 20.169], [7.049, 4.13, 15.462], [3.079, 9.796, 17.454], [0.86, 4.755, 18.822], [6.753, 4.52, 21.948], [0.145, 9.208, 14.915], [8.608, 1.38, 15.898], [1.742, 8.266, 18.232], [4.224, 1.018, 21.753], [7.075, 6.268, 23.766], [4.265, 9.77, 23.711], [7.932, 9.186, 19.017], [6.406, 7.742, 19.01], [8.22, 1.019, 23.335], [1.712, 0.837, 17.734], [4.265, 6.266, 23.707], [8.224, 8.018, 23.337], [1.508, 8.018, 21.947], [2.971, 4.516, 23.337], [7.072, 2.771, 23.764], [6.755, 8.017, 21.949], [5.635, 2.77, 22.237], [7.074, 9.767, 23.764], [1.051, 0.916, 19.562], [0.879, 6.932, 14.346], [5.636, 9.768, 22.238], [4.18, 5.977, 14.908], [8.017, 6.712, 19.557], [0.385, 2.769, 22.234], [3.366, 2.551, 19.268], [8.222, 4.519, 23.337], [1.499, 1.018, 21.947], [3.216, 2.452, 17.185], [0.387, 6.27, 22.238], [5.736, 2.916, 20.164], [5.546, 5.302, 16.128], [4.23, 8.024, 21.756], [4.262, 2.768, 23.706], [6.273, 6.698, 17.283], [2.743, 5.71, 19.412], [2.396, 7.674, 10.629], [0.532, 2.881, 20.095], [2.827, 8.554, 15.866], [9.439, 4.214, 18.303], [9.726, 8.35, 17.385], [5.145, 0.178, 14.565], [8.675, 8.253, 16.455], [6.804, 7.153, 14.223], [8.101, 7.364, 14.326], [8.422, 2.903, 19.802], [9.673, 1.124, 18.689], [2.013, 4.895, 13.65], [4.734, 8.193, 14.138], [0.657, 5.94, 17.082], [0.313, 1.186, 14.667], [9.419, 4.604, 16.045], [0.32, 3.485, 14.668], [6.845, 1.984, 14.619]]}, "structure_after_r2SCAN": {"cell_angstrom": [10.5, 10.5, 29.0], "elements": "O Si O Si O O O Si Si Si Si O O O O O O O Si O O O O O O O O Si Si O O O Si Si Si Si O O O O O Si O Si Si O O Si O O O Si Si Si O O Si O O O O O O O O O O Si Si O O Si O O O O Hf O Hf O Hf O O O O O O O Hf O O O O Hf O Hf Hf Hf Hf Hf O O O O O O O O Hf Hf O O O O O O O O Hf Hf O O Hf O Hf O O Hf O Hf O Hf O O Hf O Hf O Hf Hf O Hf O O O O O O O O O O B O B La O La La O La La O La", "tags": "11100011011101111000110011011101001011001111000111100000000100000100000112211211111112122112122122112222121111211122211212222222211211212212112211111111111111111111", "positions_angstrom": [[8.934, 7.803, 13.316], [3.996, 1.287, 14.474], [6.568, 2.595, 9.734], [8.991, 2.382, 6.336], [5.299, 9.043, 7.235], [9.316, 6.219, 5.25], [3.089, 1.384, 13.107], [9.285, 1.959, 11.317], [4.609, 7.704, 7.818], [0.395, 4.601, 10.42], [6.459, 2.888, 11.3], [5.33, 1.963, 12.014], [9.418, 9.768, 7.598], [8.669, 1.112, 10.041], [6.946, 5.687, 9.698], [4.2, 9.024, 11.966], [4.344, 5.125, 9.542], [3.86, 3.095, 8.124], [1.38, 1.75, 6.695], [6.755, 5.609, 5.243], [3.415, 3.816, 12.144], [4.686, 7.928, 9.398], [10.026, 8.776, 5.249], [5.055, 3.831, 5.984], [6.043, 4.39, 11.617], [9.955, 1.121, 12.483], [8.08, 2.36, 7.69], [4.012, 7.892, 10.866], [0.022, 8.194, 13.57], [0.71, 8.801, 12.253], [10.437, 7.407, 7.448], [10.194, 3.134, 10.716], [5.292, 5.45, 5.916], [2.692, 6.386, 6.267], [2.604, 0.808, 9.382], [8.342, 5.941, 8.876], [4.883, 6.633, 11.504], [9.686, 5.424, 9.626], [0.071, 2.704, 6.609], [8.96, 0.892, 5.632], [1.77, 4.316, 9.55], [3.698, 2.298, 11.885], [0.757, 5.334, 11.785], [1.21, 8.783, 10.71], [9.948, 10.167, 6.1], [8.339, 5.241, 7.435], [8.464, 3.611, 5.417], [7.534, 1.535, 8.951], [3.109, 1.852, 10.482], [7.867, 2.558, 12.072], [2.844, 0.915, 15.528], [4.161, 2.634, 6.602], [5.199, 0.071, 7.75], [8.218, 5.172, 5.816], [0.951, 0.298, 6.097], [2.693, 2.35, 5.93], [10.4, 7.28, 5.817], [2.547, 5.174, 7.36], [3.906, 0.121, 8.729], [10.406, 8.491, 9.82], [8.208, 7.57, 8.717], [5.4, 6.366, 7.283], [3.919, 6.022, 5.233], [6.625, 0.3, 8.458], [1.715, 1.569, 8.259], [1.744, 10.212, 10.193], [4.995, 1.237, 6.624], [9.597, 8.398, 8.448], [3.162, 4.442, 8.688], [3.12, 7.67, 7.161], [1.366, 6.71, 5.416], [5.574, 5.5, 10.532], [5.796, 9.94, 19.948], [1.983, 9.999, 23.552], [1.984, 6.501, 23.556], [4.796, 4.392, 17.323], [8.407, 0.424, 17.51], [1.982, 2.998, 23.552], [1.137, 7.896, 16.208], [0.468, 6.618, 19.867], [5.132, 1.222, 19.361], [4.632, 0.954, 17.438], [8.821, 7.212, 15.587], [5.492, 6.493, 19.881], [4.502, 2.743, 15.059], [4.388, 4.751, 21.543], [7.874, 9.353, 16.168], [9.638, 4.756, 21.541], [3.134, 8.25, 23.128], [1.848, 3.852, 17.194], [7.051, 1.536, 18.319], [9.642, 8.249, 21.543], [3.072, 10.346, 19.442], [3.131, 1.249, 23.125], [6.909, 1.252, 21.739], [4.541, 4.701, 19.342], [0.548, 9.999, 22.023], [5.799, 6.5, 22.027], [3.177, 8.06, 19.56], [9.689, 8.182, 19.389], [9.635, 1.255, 21.54], [1.663, 4.751, 21.738], [9.674, 10.003, 23.491], [9.672, 3.003, 23.492], [4.468, 8.497, 18.201], [9.676, 6.501, 23.498], [0.401, 9.889, 19.971], [7.252, 4.256, 15.372], [3.202, 10.02, 17.279], [1.008, 4.957, 18.693], [6.913, 4.752, 21.737], [0.176, 9.272, 14.797], [8.821, 1.548, 15.721], [1.861, 8.497, 18.066], [4.384, 1.25, 21.542], [7.235, 6.5, 23.555], [4.425, 10.002, 23.5], [8.097, 9.432, 18.872], [6.545, 7.99, 18.844], [8.38, 1.251, 23.124], [1.844, 1.092, 17.544], [4.425, 6.498, 23.496], [8.384, 8.25, 23.126], [1.668, 8.25, 21.736], [3.131, 4.748, 23.126], [7.232, 3.003, 23.553], [6.915, 8.249, 21.738], [5.795, 3.002, 22.026], [7.234, 9.999, 23.553], [1.215, 1.137, 19.374], [0.853, 6.959, 14.266], [5.796, 10.0, 22.027], [4.256, 6.137, 14.778], [8.17, 6.954, 19.349], [0.546, 3.001, 22.023], [3.559, 2.791, 19.063], [8.382, 4.751, 23.126], [1.66, 1.25, 21.736], [3.372, 2.691, 17.0], [0.548, 6.502, 22.027], [5.918, 3.147, 19.948], [5.778, 5.568, 15.89], [4.39, 8.256, 21.545], [4.422, 3.0, 23.495], [6.361, 6.929, 17.146], [2.92, 5.932, 19.218], [2.405, 7.678, 10.601], [0.714, 3.103, 19.9], [2.94, 8.718, 15.697], [9.596, 4.393, 18.149], [9.864, 8.55, 17.23], [5.264, 0.3, 14.43], [8.79, 8.4, 16.336], [6.832, 7.02, 14.286], [8.119, 7.357, 14.337], [8.552, 3.071, 19.616], [9.821, 1.324, 18.515], [2.187, 5.028, 13.522], [4.813, 8.34, 14.045], [0.762, 6.131, 16.981], [0.495, 1.232, 14.49], [9.661, 4.662, 15.883], [0.607, 3.528, 14.534], [6.982, 2.129, 14.541]]}, "run_times": ["melt and quench of 2 cells with the learned potential PET-MAD, 64 runs (164 atoms): 2,073 to 5,187 s each on 4 vCPUs (AMD EPYC, Intel Xeon).", "r²SCAN relaxation, 127 runs (164 atoms): 141 to 1,256 s each on 16 vCPUs (AMD EPYC, Intel Xeon).", "HSE06 single point, 4 runs (164 atoms): 614 to 1,033 s each on 16 vCPUs (Intel Xeon)."]}